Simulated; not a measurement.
{"formula": "RbAgZrSeS2", "space_group": "P2_1/m", "property": "spin–orbit splittings at the band edges", "method": {"name": "r²SCAN with spin–orbit coupling", "program": "dft", "known_error": "In our tests on 11 semiconductors with no atom heavier than tellurium, r²SCAN's split-off energies were typically 5% under the measured ones (in Carrier and Wei, arXiv:cond-mat/0403409), while its gaps are usually too narrow, and its spin splittings have had only one test against measurement (Sakano et al., arXiv:1205.3005)."}, "notes": ["The bands, and so the gap, were made self-consistent with spin–orbit coupling, with no atom moved.", "The crystal has an inversion, which with time reversal keeps every level twofold, so no band's spins are split.", "Coordinates of k are in the reciprocal axes of the conventional cell.", "The remaining notes are on the crystal's structure and ground state.", "r²SCAN+rVV10 puts Cu's and Ag's filled d levels too high, so such a compound's gap is typically 0.6 to 1.1 eV too narrow, and can close."], "values": {"r²SCAN_gap_without_the_coupling_eV": 0.62, "r²SCAN_gap_with_the_coupling_eV": 0.61, "valence_top_at": "Γ", "conduction_bottom_at": "zone-boundary point k = (0, 0, 0.5)", "valence_spin_splitting_meV": 0, "valence_spin_splitting_coefficient_α_eV_Å": 0, "conduction_spin_splitting_meV": 0, "conduction_spin_splitting_coefficient_α_eV_Å": 0}, "structure": {"cell": {"a": 8.431, "b": 3.875, "c": 9.784, "beta": 110.69}, "sites": [["Rb", "2e", 0.235, 0.25, 0.2583], ["Ag", "2e", 0.0718, 0.25, 0.6066], ["Zr", "2e", 0.6836, 0.25, 0.1522], ["Se", "2e", 0.7297, 0.25, 0.4353], ["S", "2e", 0.1223, 0.25, 0.8734], ["S", "2e", 0.5347, 0.25, 0.8693]], "relaxed_in": "r²SCAN+rVV10", "starting_structure": "a calculated one from the Open Quantum Materials Database"}, "ground_state": {"method": "r²SCAN+rVV10", "program": "dft", "energy_above_hull_meV_per_atom": 0, "magnetic_order": "none"}, "notes_on_the_results": {"notes": ["Without the coupling, neither edge is a threefold level that lies clear of the other bands, so no split-off energy is given."]}, "run_times": {"this_property": ["r²SCAN single point, 2 runs (12 atoms): 8 s (36 k-points) and 14 s (140 k-points) on 4 vCPUs (AMD EPYC).", "r²SCAN single point with band energies (12 atoms, 72 k-points, bands at 141 k-points): 22 s on 16 vCPUs (Intel Xeon).", "r²SCAN single point with band energies (12 atoms, 72 k-points, bands at 30 k-points): 23 s on 4 vCPUs (AMD EPYC).", "r²SCAN+SOC single point with band energies (12 atoms, 60 k-points, with a search for the band edges over many further k-points): 14 s on 16 vCPUs (AMD EPYC).", "Together these used 13 vCPU-minutes."]}}